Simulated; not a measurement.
{"formula": "CsNa4Cu3F12", "space_group": "Im-3", "property": "magnetic moments under pressure", "method": {"name": "r²SCAN, from cells of slightly less and more volume with the shape and atoms relaxed, at 0 K", "program": "dft", "known_error": "In our tests of r²SCAN on three strongly magnetic metals, the net moment's fall with pressure was within 12% of the measured one in two of them, but three times too small in YFe₂, and in 29 crystals whose d ln m/d ln V was 1 or more, another meta-GGA found no magnetic order in half, and typically differed by a factor of two in the rest."}, "notes": ["The remaining notes are on the crystal's structure and ground state.", "Without a U, r²SCAN can turn an insulating oxide or halide with moments into a metal.", "r²SCAN can give a metal moments that are too large, or that the real one lacks, and can choose the wrong order."], "caution": "The crystal's structure or ground state is in some doubt; see the notes after the results.", "structure": {"cell": {"a": 8.149}, "sites": [["Cs", "2a", 0, 0, 0], ["Na", "8c", 0.25, 0.25, 0.25], ["Cu", "6b", 0, 0.5, 0.5], ["F", "24g", 0, 0.1589, 0.3395]], "relaxed_in": "r²SCAN", "starting_structure": "a calculated one from the Alexandria database"}, "values": {"log_moment_slope_with_log_volume": 0.03, "hydrostatic_bulk_modulus_GPa": 45.3}, "ground_state": {"method": "r²SCAN", "program": "dft", "energy_above_hull_meV_per_atom": 48, "magnetic_order": "ferromagnetic", "kind_of_order_is_decided_in_this_method": false}, "notes_on_the_results": {"notes": ["With 2% less and more volume (steps of 0.02 in ln V), and the shape and atoms relaxed, in the same magnetic order, the pressure changes by +0.96 and −0.86 GPa, which is a bulk modulus of 45.3 GPa.", "The integral of the spin density's size, which is 0.11 μB per atom, changes by −0.07% when squeezed and by +0.07% when stretched, so d ln m/d ln V is 0.03. The net moment doesn't change.", "The remaining notes are on the crystal's structure and ground state.", "The magnetic order is undecided, since the lowest states are too close to rank with confidence.", "The ground state's Fermi level lies less than 0.1 eV above a gap of about 0.8 eV, with 2 electrons between them for every 20 atoms, and less than 0.1 eV below a gap of about 1.7 eV, with 1 hole between them for every 20 atoms. A functional without exact exchange, or a high symmetry, can spread out a carrier that the real crystal traps."]}, "run_times": {"this_property": ["r²SCAN relaxation in a fixed cell, 3 runs (20 atoms, 7×7×7 k-mesh, spin-polarised): from 12 s (1 step) to 18 s (3 steps) on 16 vCPUs (Intel Xeon), summing to 47 s."]}}